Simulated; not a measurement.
{"defect": "a dangling bond on Si, backed by three Si (a model of the Pb1 centre)", "passivant": "OH", "place": "0.7 Å into the Si from interface 2, Si(001) under SiO₂", "stack": "SiO₂ on Si(001)", "series": ["one dangling bond's passivants (at H136, a dangling bond on Si, backed by three Si (a model of the Pb1 centre)) in a stack of SiO₂ on Si(001), by the passivant", "OH on the dangling bonds in a stack of SiO₂ on Si(001)"], "model": "The clean cell has 258 atoms and is 12.2 × 12.2 Å in the plane. It repeats 18 Å of Si and 12 Å of amorphous SiO₂, with no vacuum. In the plane the Si has r²SCAN's lattice constant (a = 5.444 Å). The film is one small, fully bonded network of about 2.3 g/cm³, which stands in for the glass. The channel's atoms with one, two and three bonds to O number 2, 6 and 2 at interface 1, and 4, 5 and 2 at interface 2. The cell is one of 48 networks that were annealed by switching bonds under a model of springs, with six H atoms on chosen sorts of site. The learned potential PET-MAD relaxed the lowest, and r²SCAN chose among eight for a low energy, a clean gap, a small field in the channel and a usual density. The cell was aged until 47 anneals and pushes with PET-MAD proposed nothing that r²SCAN put 0.01 eV lower. r²SCAN then relaxed its atoms and its period. A real interface has many local structures, and this is only one.", "method": "Plane-wave PAW DFT in our DFT code, with waves that fade out about a cutoff of 510 eV and end at 561, the one k-point (¼, ¼, ¼) and 0.01 eV of Gaussian smearing. The meta-GGA r²SCAN and the screened hybrid HSE06 each relaxed all the atoms, at a fixed lattice. The learned potential PET-MAD, which knows no charge, relaxed 12 starts of the bare defect and 50 with the passivant, and proposed their forms. Rough neutral single points, and then the relaxed states' orbitals, suggested which charges could be stable with the Fermi level between about -1.6 and 2.7 eV on HSE06's scale below. No charge past ±4 was tried, nor past ±2 in a cell that differs from the clean one only by an O atom or an added H. r²SCAN relaxed the likeliest forms, and any that were built by rule, with the charge +1, 0 or −1 when bare and 0 with the passivant. In each charge that the passivated one held, it also relaxed any new form among the lowest two that another learned potential found from those forms and 32 or more distortions. For the passivated defect that search had two rounds, whose starts and forms are counted together, repeats included. The second had more and other distortions, and handed up to twice as many forms to r²SCAN. HSE06 relaxed the lowest of them, and further starts. Each charge's lowest state was then solved again with a free spin and a search for lower electronic states. A charge counts only if it stays at the defect, and its periodic images are removed by this study's own solution of Komsa and Pasquarello's model for layered dielectrics. The single points are only of the charges that HSE06 holds. So small a cell can't show a shallow level. A layer's band edges are calculated apart, in the same functional on a k-mesh, and lined up by the potential at its inner atoms. They are the bulk material's, and lack a thin layer's confinement, though a monolayer's are those of the lone sheet. A crystal's have r²SCAN's shift from spin–orbit coupling, which nothing else has, and a glass's lie in the tails of its bands. No energy has vibrations or temperature.", "known_errors": "Against 10 measured activation energies of H₂'s reaction with dangling bonds and of the H's loss, with zero-point terms, HSE06 was 0.35 eV off on average (16% of their size). That missed our marks, but beat predicting no change between like cases. The others' mean misses were: HISS 0.36 eV (17%), r²SCAN 0.39 eV (18%). At the Si and Ge of a channel, its barriers counted from H₂ in the gas were on average 0.33 eV too low (21%), and its energies to free an H atom 0.48 eV too high (18%). Some of the measured barriers count from H₂ dissolved in the oxide, which could move that first error by 0.1 eV (6%) either way. Those are all in Si, SiGe, SiC or SiO₂, and no other material's, passivant's or step's energy was checked. r²SCAN's anharmonic X–H stretches were on average 2.6% from 12 measured ones, some of them on free surfaces. That failed our check, as it did no better between like cases than predicting no change. Against 10 measured levels of dangling bonds at Si and SiC under SiO₂, HSE06 was 0.58 eV off on average (28% of the gap). That failed our check, as it did no better between like cases than predicting no change. On Si its +1/0 levels were on average 0.31 eV too low (28%), and its 0/−1 levels 0.13 eV too high (12%). On SiC those of a C adatom over a second-layer C, which may not be the measured centre, were 2.01 eV too high (62%). Against 46 measured levels of main-group defects in bulk crystals, placed in the middle of such stacks' channels, HSE06 gave a value for 43, and was 0.13 eV off on average (7% of the gap). That missed our marks, but beat predicting no change between like cases. Against 24 measured levels of transition metals placed likewise, HSE06 was 0.18 eV off on average (13% of the gap). That passed our check. Against 9 measured levels in insulators, which are less surely assigned, HSE06 gave a value for 7, and was 0.54 eV off on average (8% of the insulator's calculated gap), mostly too low. That missed our marks, but beat predicting no change between like cases. Against 36 measured valence offsets at insulators, HSE06 was 0.73 eV off on average (36% of their size), mostly too low. That missed our marks, but beat predicting no change between like cases. HSE06's isotropic hyperfine couplings were a median of 22% from 9 measured ones. That missed our marks, but beat predicting no change between like cases. This stack's HSE06 barrier for holes from Si into amorphous SiO₂, as a mean over its interfaces, is 0.74 eV (17%) under the median of 4 laboratories' measurements. This stack's HSE06 barrier for electrons from the valence edge of Si into amorphous SiO₂, as a mean over its interfaces, is 0.49 eV (12%) under the median of 2 laboratories' measurements. A 4×4 k-mesh moved r²SCAN's formation energies of seven defects by up to 0.03 eV (about 1%) in a stack on Si that is 12 Å wide, and a Si vacancy's by 0.18 eV (about 5%) in one of 11 Å. The search for forms had one round unless the method says two, and it can miss a lower one, above all in a glass. After one round, a harder search put some charge over 0.1 eV lower in r²SCAN in 18 of 70 random defects, by 0.55 eV on average (19% of those formation energies) and up to 1.3. After two, a third round did so in 8 of 50 others, by 0.47 eV on average (23% of those formation energies) and up to 1.0. A state with fewer than two unpaired electrons had our DFT code's light search for lower electronic states, and its standard one lowered none of 180 such states. In 139 defects, VASP's r²SCAN levels on the same structures differed by 0.02 eV on average (0.8% of the first layer's HSE06 gap). In 73 cases drawn at random, a wider search from another seed found a passivated form over 0.1 eV lower in r²SCAN for 21, by up to 3.44 eV (74% of its binding energy). In 69 cases, VASP's r²SCAN binding energy on the same structures differed by 0.03 eV on average (0.5%).", "notes": ["The stack was built round an H atom at this site, so a larger passivant may have less room than one that was there as the insulator grew.", "In each charge the search preferred forms in which the passivant stays as a cap on that atom. One with other bonds can be lower.", "Bare: At a level outside the gap of Si, one of the two charges would in time give its carrier to those bands. It stays at the defect here, since this thin cell's gap is wider or its own atoms hold it.", "With the passivant: No other charge was run, as no form had an orbital at the defect that could take one in that range. This cell can't show a shallow level.", "With the passivant: The defect may have further levels in its own layer's wider gap, since a charge whose orbital lies in the bands of Si can't be kept on it here.", "With the passivant: In charge 0 it lies 0.5 Å into the amorphous SiO₂ from interface 2, Si(001) under SiO₂."], "conventions": "Edges, levels and orbitals count from each functional's own valence edge of Si, where that layer comes nearest to the bare defect. A built-in field makes that edge vary with depth, which moves any energy that changes the charge. A binding energy is what it takes to remove the passivant, and a reaction energy is negative where passivation gives energy off. An energy at an edge or at mid-gap has the Fermi level there in Si, and each defect in its lowest held charge. Atoms keep their numbers in the clean stack, added ones follow those, and z runs across the layers. Each near atom is at its periodic image nearest the defect, so a bond may cross the cell's edge. An IAO charge is an atom's charge in our DFT code's intrinsic atomic orbitals.", "band_edges_eV": {"HSE06": {"Si": {"valence": 0.0, "conduction": 1.13}, "amorphous SiO₂": {"valence": -3.86, "conduction": 3.61}}, "HISS": {"Si": {"valence": 0.0, "conduction": 1.41}, "amorphous SiO₂": {"valence": -4.38, "conduction": 4.17}}, "TASK": {"Si": {"valence": 0.0, "conduction": 1.0}, "amorphous SiO₂": {"valence": -3.65, "conduction": 4.84}}, "r²SCAN": {"Si": {"valence": 0.0, "conduction": 0.76}, "amorphous SiO₂": {"valence": -3.27, "conduction": 3.1}}, "G₀W₀ from HSE06, in the bulk crystal, on HSE06's scale, with no like correction to the defect's levels": {"known_error": "G₀W₀'s edges aren't shown to be better than the hybrids'. It has no vertex terms or vibrations, its gap of Si is 1.41 eV, or 26% over the 1.12 measured at room temperature, and a start from r²SCAN made seven crystals' gaps 6 to 15% narrower.", "Si": {"valence": -0.55, "conduction": 0.86}}}, "binding_energy_eV": {"against a free OH radical": {"with both in charge 0": {"HSE06": 4.62, "HISS": 4.71, "r²SCAN": 4.71}, "at the valence edge": {"HSE06": 4.62, "HISS": 4.71, "r²SCAN": 4.71}, "at mid-gap": {"HSE06": 4.62, "HISS": 4.71, "r²SCAN": 4.71}, "at the conduction edge": {"HSE06": 4.44, "HISS": 4.58, "r²SCAN": 4.65}}}, "reaction_energy_at_mid-gap_eV": {"exchanging atoms with O₂ molecules and H₂ molecules": {"HSE06": -4.23, "HISS": -4.48, "r²SCAN": -4.26}, "from H₂O, giving off 1/2 H₂": {"HSE06": -1.62, "HISS": -1.72, "r²SCAN": -1.78}}, "effect on the gap of Si": {"bare, it has a deep level in the gap; with the passivant, it is neutral across the gap": ["HSE06", "HISS", "r²SCAN"]}, "lowest_held_charges_as_the_Fermi_level_rises_through_that_gap": {"bare": {"HSE06": ["0", "−1"], "HISS": ["0", "−1"], "TASK": ["0", "−1"], "r²SCAN": ["0", "−1"]}, "passivated": {"HSE06": ["0"], "HISS": ["0"], "r²SCAN": ["0"]}}, "charge_transition_levels_eV": {"bare": {"+1/0": {"HSE06": -0.14, "HISS": -0.06, "TASK": -0.48, "r²SCAN": -0.38}, "0/−1": {"HSE06": 0.95, "HISS": 1.29, "TASK": 0.72, "r²SCAN": 0.69}}, "passivated": "No deep level was found."}, "agreement_of_the_functionals": {"spread_of_the_binding_energy_at_mid-gap": "0.09 eV, or 2% of HSE06's binding energy", "all_give_the_reaction_with_the_elements_one_sign": true, "all_give_one_effect_on_the_gap": true}, "bare_at_mid-gap_in_HSE06": [{"charge": "0", "net_spin_moment_mu_B": 1, "atoms": [{"atom": "Si7", "bonds_angstrom": {"Si17": 2.331, "Si16": 2.35, "Si8": 2.392}, "bond_angles_degrees": [109.7, 110.3, 111.4], "iao_charge": -0.12, "iao_charge_in_the_clean_stack": -0.01}], "largest_move_of_a_host_atom_angstrom": {"within 5 Å": 0.09, "beyond": 0.02}, "hirshfeld_spins": {"Si7": 0.6}, "hyperfine_couplings_MHz": [{"atom": "Si7", "isotope": "Si-29", "isotropic": -285.4, "principal_values": [-432.0, -212.8, -211.3]}, {"atom": "Si28", "isotope": "Si-29", "isotropic": -31.6, "principal_values": [-41.2, -27.4, -26.1]}, {"atom": "Si27", "isotope": "Si-29", "isotropic": -30.4, "principal_values": [-37.9, -27.7, -25.6]}, {"atom": "Si8", "isotope": "Si-29", "isotropic": -6.8, "principal_values": [-12.5, -4.9, -3.1]}], "localised_orbitals": [{"eV": -0.35, "spin": "up", "filling": 1.0, "share_on_the_near_atoms": 0.53, "largest_shares": {"Si7": 0.28, "Si28": 0.04, "Si17": 0.04}}, {"eV": 1.27, "spin": "down", "filling": 0.0, "share_on_the_near_atoms": 0.68, "largest_shares": {"Si7": 0.39}}], "included_correction_for_periodic_images_eV": 0.0}], "passivated_in_HSE06": [{"charge": "0", "net_spin_moment_mu_B": 0, "atoms": [{"atom": "O259", "bonds_angstrom": {"H260": 0.963, "Si7": 1.643}, "bond_angles_degrees": [119.0], "iao_charge": -0.83}, {"atom": "H260", "bonds_angstrom": {"O259": 0.963}, "iao_charge": 0.39}, {"atom": "Si7", "bonds_angstrom": {"O259": 1.643, "Si17": 2.343, "Si16": 2.378, "Si8": 2.427}, "bond_angles_degrees": [104.5, 107.6, 107.6, 108.3, 113.2, 115.3], "iao_charge": 0.49, "iao_charge_in_the_clean_stack": -0.01}], "new_bonds_angstrom": {"Si7–O259": 1.64, "O259–H260": 0.96}, "largest_move_of_a_host_atom_angstrom": {"within 5 Å": 0.06, "beyond": 0.03}, "included_correction_for_periodic_images_eV": 0.0, "near_atoms_angstrom": {"O259": [-0.46, -0.01, -0.14], "H260": [-0.08, -0.11, -1.02], "Si7": [0.54, 0.12, 1.16], "O191": [1.23, 0.13, -2.43], "Si8": [2.82, 0.78, 0.64], "Si17": [-0.42, 1.78, 2.49], "Si16": [0.65, -1.88, 2.45], "O209": [1.93, -2.15, -1.28], "O205": [1.07, 2.61, -1.56], "O215": [-1.43, -1.62, -2.44], "Si160": [2.07, 1.49, -2.11], "O235": [3.11, 1.13, -0.93], "Si170": [1.85, -1.36, -2.68], "O204": [-3.28, -1.26, -0.48], "Si143": [-2.93, -1.14, -2.05], "O240": [-2.94, 0.39, -2.58], "O135": [3.87, -0.38, 1.02], "O134": [3.33, 2.01, 1.54], "O229": [0.82, -2.1, -3.69], "Si163": [-0.81, -2.1, -3.86], "Si27": [2.49, -1.38, 3.85]}}], "hydrogen's_vibrations_in_r²SCAN": {"charge": "0", "stretches_with_only_that_bond's_atoms_moving_per_cm": [{"bond": "O259–H260", "length_angstrom": 0.966, "with_H": {"harmonic": 3711, "anharmonic_fundamental": 3508}, "with_D": {"harmonic": 2702, "anharmonic_fundamental": 2594}}]}, "run_times": ["r²SCAN relaxation in our DFT code, 12 runs (257 to 259 atoms): 66 to 278 s each on 16 vCPUs (AMD EPYC, AMD EPYC 9755, Intel Xeon, Intel Xeon 6975P-C).", "search of the defect's forms with the learned potential PET-MAD, 3 runs (257 to 259 atoms): 237 to 579 s each on 16 vCPUs (AMD EPYC).", "r²SCAN single point with a search for lower states in our DFT code, 5 runs (257 to 259 atoms): 102 to 223 s each on 16 vCPUs (AMD EPYC, Intel Xeon).", "r²SCAN rough single points on the proposed forms in our DFT code, 3 runs (257 to 259 atoms): 18 to 81 s each on 16 vCPUs (AMD EPYC, Intel Xeon).", "HSE06 relaxation in our DFT code, 2 runs (258 to 259 atoms): 16 to 20 s each on one H100.", "HSE06 single point with a search for lower states in our DFT code, 3 runs (257 to 258 atoms): 33 to 40 s each on one H200.", "HSE06 relaxation in our DFT code, 3 runs (257 atoms): 246 to 451 s each on 16 vCPUs (AMD EPYC).", "HSE06 single point with a search for lower states in our DFT code, 2 runs (257 to 259 atoms): 34 to 35 s each on one H100.", "HISS single point with a search for lower states in our DFT code, 3 runs (257 to 258 atoms): 57 to 60 s each on one H200.", "HISS single point with a search for lower states in our DFT code, 2 runs (257 to 259 atoms): 50 to 69 s each on one H100.", "TASK single point with a search for lower states in our DFT code, 4 runs (257 to 258 atoms): 103 to 197 s each on 16 vCPUs (AMD EPYC).", "relaxations with a learned potential, and not DFT, 2 runs (259 atoms): 8 to 12 s each on one shared H100.", "r²SCAN displacements of hydrogen in our DFT code (259 atoms): 523 s on 16 vCPUs (Intel Xeon)."]}